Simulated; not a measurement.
{"formula": "Al3O3(PO4)", "space_group": "R3m", "property": "band gap under pressure", "method": {"name": "r²SCAN, from cells of slightly less and more volume with the shape and atoms relaxed, at 0 K", "program": "dft", "known_error": "In our tests of r²SCAN on nine mostly stiff crystals without moments, the gap's dE/d ln V was on average 1.0 eV from the measured one and its dE/dP 7 meV per GPa, though a soft crystal's error per GPa can be many times that."}, "notes": ["The remaining notes are on the crystal's structure and ground state.", "The gap in r²SCAN is typically 20 to 30% too narrow, by our tests."], "values": {"gap_slope_with_pressure_meV_per_GPa": 45.6, "gap_slope_with_log_volume_eV": -8.57, "least_direct_gap_slope_with_log_volume_eV": -7.85, "hydrostatic_bulk_modulus_GPa": 188}, "structure": {"cell": {"a": 7.701, "c": 6.509}, "sites": [["Al", "9b", 0.1272, 0.8728, 0], ["P", "3a", 0, 0, 0.5832], ["O", "3a", 0, 0, 0.8266], ["O", "9b", 0.2063, 0.7937, 0.7723], ["O", "9b", 0.2245, 0.7755, 0.188]], "relaxed_in": "r²SCAN", "starting_structure": "a calculated one, made by putting other elements into a structure from the Materials Project or the Crystallography Open Database and relaxing it with the learned potential PET-OMat"}, "ground_state": {"method": "r²SCAN", "program": "dft", "energy_above_hull_meV_per_atom": 18, "band_gap_eV": 6.28, "magnetic_order": "none"}, "notes_on_the_results": {"notes": ["With 2% less and more volume (steps of 0.02 in ln V), and the shape and atoms relaxed, the pressure changes by +3.91 and −3.61 GPa, which is a bulk modulus of 188 GPa. Each 1% of volume changes a by 0.35% and c by 0.29%.", "The r²SCAN gap changes by +168 meV when squeezed and by −175 meV when stretched, so dE/d ln V is −8.57 eV and dE/dP is 45.6 meV per GPa.", "The least direct gap changes by +154 meV when squeezed and by −160 meV when stretched, so its dE/d ln V is −7.85 eV and its dE/dP is 41.8 meV per GPa."]}, "run_times": {"this_property": ["r²SCAN relaxation in a fixed cell, 5 runs (11 atoms, 350 k-points): from 8 s (2 steps) to 19 s (5 steps) on 16 vCPUs (AMD EPYC), summing to 59 s.", "r²SCAN single point with band energies, 3 runs (11 atoms, 100 k-points): from 10 s (bands at 29 k-points) to 11 s (bands at 40 k-points) on 4 vCPUs (AMD EPYC), summing to 31 s.", "Together these used 18 vCPU-minutes."]}}